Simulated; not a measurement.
{"formula": "Hf3CuSi3", "space_group": "C2/m", "property": "orbital make-up of the electronic states", "method": {"name": "r²SCAN, with Löwdin's projections of the states", "program": "our DFT code", "known_error": "In our tests on 61 crystals, our DFT code and VASP agreed within 0.05 eV on a centre and 1 point on a share nine times in ten, but another choice of orbitals often changes a share by 10 to 60% of itself, and typically moves a centre by 0.1 eV, or by 0.3 for an early metal's d and 0.7 for a metal's p."}, "notes": ["Our DFT code projects the states on free atoms' orbitals, made orthogonal by Löwdin's method, and our own script averages over energy, so counts and shares are approximate.", "A shell's centre is the mean energy of the middle 80% of its filled states, over all its element's atoms, and its marks are the means around their 10% and 90% points. Its count includes its share of the bonds, so a formally empty shell has one too.", "Energies are from the Fermi level, and states are counted down to −12 eV, or −17 for Hf 5d and Si 3p. A shell may have gaps between its marks, so its centre is a mean and needn't be a level. Weight in a distant band can pull a mark far out, and the centre too.", "Densities of states are of both spins, and are converged to about 5%, except beside narrow peaks and in dips. Those at the Fermi level are averaged over about 0.1 eV, so beside a steep edge they take in its tail.", "The rest of the states lies in shells that aren't named, such as most elements' outer s, or in no orbital, as between the atoms. Most metals' empty p shells aren't projected on, so their neighbours' counts and shares take in part of that weight.", "These states are calculated without spin–orbit coupling, which would split Hf 5d."], "structure": {"cell": {"a": 9.855, "b": 3.778, "c": 12.872, "beta": 109.85}, "sites": [["Hf", "4i", 0.0146, 0, 0.3762], ["Hf", "4i", 0.1109, 0, 0.9228], ["Hf", "4i", 0.2479, 0, 0.2268], ["Cu", "4i", 0.268, 0, 0.6081], ["Si", "4i", 0.3677, 0, 0.4558], ["Si", "4i", 0.3862, 0, 0.9237], ["Si", "4i", 0.4717, 0, 0.7704]], "relaxed_in": "r²SCAN", "starting_structure": "a calculated one from the Alexandria database"}, "values": {"filled_shells": {"Hf 5d": {"electrons_per_atom": 3.3, "centre_eV": -2.59, "lower_mark_eV": -7.2, "upper_mark_eV": -0.5}, "Cu 3d": {"electrons_per_atom": 9.6, "centre_eV": -4.3, "lower_mark_eV": -5.3, "upper_mark_eV": -2.8}, "Si 3p": {"electrons_per_atom": 3.0, "centre_eV": -3.98, "lower_mark_eV": -7.6, "upper_mark_eV": -1.6}}, "states_at_the_fermi_level_per_eV_per_atom": 0.33, "mean_states_per_eV_per_atom_in_ranges_from_the_fermi_level": {"−1.5 to 0 eV": 0.46, "−0.3 to 0 eV": 0.38, "0 to 0.3 eV": 0.27, "0 to 1.5 eV": 0.34}, "shares_at_the_fermi_level_percent": {"Hf 5d": 73, "Si 3p": 14, "Cu 3d": 5, "the rest": 9}, "states_at_the_fermi_level_per_eV_per_atom_of_its_element": {"Hf 5d": 0.55, "Cu 3d": 0.1, "Si 3p": 0.11}}, "ground_state": {"method": "r²SCAN", "program": "our DFT code", "energy_above_hull_meV_per_atom": 9, "magnetic_order": "none"}, "notes_on_the_results": {"notes": ["Within 1.5 eV of the Fermi level the density of states, per eV and atom and averaged over about 0.1 eV, is highest (0.67) at the lower end of that range. Within 1.5 eV of the Fermi level it is lowest (0.20) at +0.35 eV."]}, "run_times": {"this_property": ["Our DFT code, r²SCAN single point with density of states (14 atoms, 10×10×10 k-mesh, 19×19×19 k-mesh for the density of states): 4.2 min on 16 vCPUs (AMD EPYC)."]}}